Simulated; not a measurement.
{"film": "Ti5Si3", "face": "Ti₅Si₃(0001)", "precursor": "Ti(N(CH3)2)2Cl2", "co_reactants": ["SiH2Cl2"], "about": "A calculated cycle of thermal atomic layer deposition (ALD), in growth on one face of the film itself, so it says nothing of nucleation on another material. Its values are calculated, and use a measurement only where they say so. The precursor and the process may never have been tried, and volatility wasn't calculated. * marks an adsorbed species, (g) a gas and (s) a solid. Formulas show which atoms are joined, and no multiple bonds.", "caveat": "In rev-vdW-DF2's tests of this slab with Cl, CO and an adatom, a finer k-mesh than the energies' moved an energy of adsorption by up to 0.005 eV (0.2%), and more held layers by 0.08 eV (3.8%), where the percentages are of those energies' mean size. The moments lie in the slab's held underside, and the calculated crystal has none. They vary by a few μB a cell with the method and the k-mesh, at little cost in energy. r²SCAN+rVV10 would make the clean slab a stronger magnet, and 10 meV an atom lower than without spin, but that state isn't used.", "series": ["Thermal ALD on Ti₅Si₃(0001) with SiH2Cl2, in which the metal's precursor changes", "Thermal ALD on Ti₅Si₃(0001) from Ti(N(CH3)2)2Cl2, in which the co-reactant changes", "Thermal ALD from Ti(N(CH3)2)2Cl2 and SiH2Cl2, in which the film or its face changes"], "conditions": "Ti(N(CH3)2)2Cl2 at 10 Pa for 2 s, then SiH2Cl2 at 100 Pa for 10 s, each followed by 5 s in vacuum.", "method": {"slab": "The slab was cut from the crystal at rev-vdW-DF2's lattice (a = 7.444, c = 5.105 Å), and is 7.7 Å thick, with its lowest 53% of atoms held and Si and Ti outermost. In rev-vdW-DF2 it had the lowest surface energy of 13 endings of 3 low-index faces that aren't polar, each in its smallest cell, at chemical potentials midway between those of the film's equilibria with its two neighbouring solids. It's a magnet in rev-vdW-DF2, with up to 0.3 μB on an atom, and the learned potentials that proposed its structures take no spin.", "dft": "Plane-wave PAW DFT in our DFT code. Each adsorbed fragment and each step was calculated alone on a slab about 11 to 14 Å wide. Learned potentials proposed poses and paths, and rev-vdW-DF2 gave the structures and the adsorbates' harmonic vibrations. r²SCAN+rVV10, optB88-vdW and RPBE are single points on those. optB88-vdW is close kin to rev-vdW-DF2, so their agreement shows little. RPBE has no dispersion, and can leave a molecule unbound on those structures, which acts as a false barrier to its landing, so its kinetics means little for bulky precursors. r²SCAN+rVV10 would make this slab a magnet, so for states with a moment it ran without spin, and rev-vdW-DF2's change with spin was added. ", "network": "The steps were listed by rule: the loss of each ligand, the scissions of small fragments, chosen transfers of H and of ligands, and the ways to volatile products. A step outside that list may be faster. A metal complex or silane that any of our cycles doses is taken only in the pose in which it lands, even where a step makes it on the face. Some have a form that is lower by 0.2 to about 2 eV, so such a step can be far too slow. A larger ligand breaks down only by the one or two routes that a rough search with the learned potential PET-MAD found easiest, and takes H in one order. That choice matters: for one Ru precursor, adding other cycles' carbon fragments cut the growth 7 to 600 times, and the precursor's own deposition thousands of times.", "rates": "Harmonic transition-state theory, on the adsorbates' own modes less a saddle's lowest, with those under 50 cm⁻¹ raised to that, and ideal gases with their full entropy. There's no tunnelling, and equivalent paths count once. Diffusion and a molecule's landing in its adsorbed state are assumed to have no barrier. An atom joins or leaves a solid, with no barrier, as a bare adatom. On a flat face a lone one usually lies well above the solid, so the last ligand may leave more easily at a real step or island. A metal atom can also do so with one of the face's O, as at a kink, and in a further run with one halogen. Either can give etching, which may or may not be real. Where DFT's layers of a compound film's own elements, or of Al or Zn, gather into islands, atoms also pass straight between those and the solids, which can speed etching as well as growth, though a step's values are a lone adatom's. Other atoms first have to leave theirs.", "simulation": "Our own mean-field rate equations, with 15 sites a nm² and nothing fitted to measurements, ran from the clean face for up to 100 cycles. Residues can go on building up for thousands, so even a growth that isn't marked as still changing may later fall, or stop. By-products never return, one with a metal, Si or B but no C or H leaves no faster than its vapour pressure in that functional allows (where it isn't also a reactant, and the calculated solids and 100 Pa of O2 can make it up; RPBE's is often many powers of ten above the others', and can give false etching), and the face keeps its structure. In a cycle, residues stay on top and block the face, and a solid that their chemical potentials favour is only noted. The precursor was also run by itself, on the steps that all its cycles on this face share, and once more with its metal's carbides, nitrides, oxides and phosphides free to grow and one atomic layer of the film within reach. Any carbon of its own can also become graphite, with no barrier, in a third such run, and in no other. In those three its own O, and its N except on a nitride, are crowded as its other fragments are. No other solid has a surface of its own, so the model can miss the growth of an oxide that ends a real window. The cycles ended sooner only where they repeated exactly, or were very slow to integrate. Any others are marked as still changing if their deposit varied by over 5% plus 0.005 atoms a nm² in the last 30, unless they swing. A swing's mean can depend on the time steps. The metal and each calculated compound of the film's two elements can grow, with no barrier to nucleation or to mixing, though a bare metal atom reaches a compound only through its pure solid, and one atomic layer of the earlier film can react in each cycle, or in the whole of a reactant's run by itself. Many windows rest on that depth. Si or B that nothing takes up stays adsorbed, so its dose limits itself by assumption. Bare foreign adatoms that are under 1e-20 a site name no solid, unless the face also holds islands of them, or bare carbon chains.", "crowding": "A fragment's binding weakens as in DFT's layers of it, or of one with the same two or more atoms other than H, and steeply beyond the densest, which a small cell can make too sharp for a large ligand. Any other, and NH3, is raised by the layer's spreading pressure times its van der Waals footprint, and if it's volatile by at most its binding. Any attraction in DFT's layers is left out, unless single atoms gather into islands. A gas with a calculated vapour pressure counts as volatile above 1e-4 Pa, a sharp switch that can itself start or stop the growth. Only this cycle's own layers lend their curves, so another cycle on this face may crowd the same fragment differently. A molecule that may lie on top of the layer takes almost no room, so one that evaporates slowly can pile up past a layer. A metal complex's saddle is raised as its reactants are, and any other by the mean of its two sides. There are no hydrogen bonds between unlike species, so NH3 and H2O are hindered too much. In 5678 of our rev-vdW-DF2 calculations of a fragment or a saddle in a layer of another, made after this rule was chosen, the mean rise was 0.52 eV, and 0.80 eV by this rule, whose mean error was 0.50 eV (77% of the rises' mean size). 40% of those layers were of O, CO, Cl or F, and 75% on pure metals. A full layer can jam, since a step's products need their whole size in it, which can give a false lack of growth. Growth can be very sensitive to those sizes: making one residue 7% smaller cut one cycle's a hundredfold, and giving fragments that differ only in H their own sizes, in place of one, moved some onsets by over 200 K, in several functionals alike. The model also assumes that H crowds only H, that bare metal atoms crowd only each other, that a co-reactant's own O, N, halogen, Si, B, Al or Zn species crowd only each other (but for O beside a halide or oxide precursor), and that all the rest crowd each other. In DFT's layers those groups do crowd each other. The assumption stands in for a real layer's defects and for reactions on top of it, so the groups' amounts can add up to more than a real face holds. One further run has a single group. Where a layer was calculated in two cells, and its lone fragment binds more strongly in the wider one than in the narrower, that gain is left out, as is any smaller repulsion."}, "checks_against_measurements": ["This model missed our pass mark against published processes (70% of each outcome right, and temperatures within 50 K, better than guessing their median and 75% in order). So did an earlier version, whose cases guided its changes. It ran at its own doses, on flat faces, and is fitted to no case, but wasn't built blind to any. Growth counted, self-limited or not, at any temperature that the paper tried, unless one foreign solid stayed favoured. The figures are rev-vdW-DF2's. Its new cases are too few for a pass. Of 6 processes that grew the metal, it grew it in 3, but all of those are just old cases with one more dose. In 6 that grew an oxide or a nitride, it grew no metal, but nothing else either. For 7 precursors, its temperatures of decomposition were a mean 219 K from the published ones (42% of the absolute temperature; +162 K with its sign), or 120 K (23%; +40 K) if their carbon can become graphite, against 85 K for guessing their median. Many of the published ones are only upper bounds, and one is disputed. On the old cases, which are no test of the changes, it grew the metal in 19 of the 24 that did (RPBE in 4, and rev-vdW-DF2 in 2 if every adsorbate crowds every other), and wrongly in 3 of the 11 that didn't. It was off by 78 K (16%; +58 K) in 18 lowest reported temperatures of growth, against 47 K for guessing, and by 267 K (50%; +255 K) in 8 of decomposition, or 126 K (24%; +37 K) with graphite, against 86 K. Temperatures outside 50 to 650 °C count as those ends, and without graphite 9 of the 15 precursors didn't decompose below 650 °C. Most of the processes that grew the metal burn the ligands of Ru, Rh or Ir, and none confirms the model's growth from a chloride, or of a silicide or an aluminide.", "The model also missed our pass mark on published processes for Co, Cu, Ni, Pt, W and four nitrides, with no silicide or aluminide among them. They were listed beforehand, but the model was then changed after runs on closely related cycles, and a few weren't calculated. In rev-vdW-DF2 it grew the metal in 13 of 15 that did (7 if every adsorbate crowds every other, and 4 in RPBE), though two of those were only a Cu precursor's own decomposition. The count stayed at 13 until more of nitrogen's steps were added, which made it 14, but that came after these results had been seen, so the gain is no test. It grew the metal in just 2 of 12 more that had been set aside as poorer tests. It grew a conducting nitride in 2 of 10 that did, and only from 450 °C. Of 28 that gave an oxide, another nitride or nothing, it wrongly grew the conductor in 11 (4 with that crowding), and nothing in 14. With O₂ or O₃ as the only co-reactant, all 12 processes of Co, Cu, Ni and W really gave oxides, but it gave the metal in 7. It was off by a mean 122 K (23% of the absolute temperature; +89 K with its sign) in 11 lowest reported temperatures of growth, most of all on the nitrides, against 79 K for guessing their median. In 11 temperatures of decomposition, many only bounds and none on Cu or Ni, it was off by 264 K (51%; +264 K), or 135 K (26%; +84 K) with graphite, against 66 K. Those figures count as 650 °C the 2 that didn't grow below that, and the 7 that didn't decompose (1 with graphite).", "Against the tabulated enthalpies of 26 whole reactions of 12 precursors (halides, carbonyls and RuO₄), for each molecule of precursor, the mean absolute error was 1.57 eV (47% of the mean size) in rev-vdW-DF2, 1.59 (47%) in r²SCAN+rVV10, 1.94 (57%) in optB88-vdW and 1.76 (52%) in RPBE. Every one was too far uphill in every method, so the methods' spread doesn't show this error. VASP repeated three of them in all but RPBE, and was a further 0.05 to 0.36 eV uphill (2% to 13% of the error). In rev-vdW-DF2, 93 differences between them of over 0.3 eV (5.1 on average) were 15% off, and 95% had the right sign. So rev-vdW-DF2 missed our pass mark (0.5 eV and 15%). For 3 that burn two precursors' ligands, the mean absolute error was 5.53 eV (8.9% of the mean size) in rev-vdW-DF2, 4.46 (7.1%) in r²SCAN+rVV10, 5.67 (9.1%) in optB88-vdW and 4.88 (7.8%) in RPBE. So rev-vdW-DF2 missed our pass mark (the same).", "Against 15 barriers of small molecules on Ru, Rh, Ir and NiAl, derived from measurements (three are those of functionals that match molecular beams, one of them RPBE), the mean absolute error was 0.41 eV (46% of the mean size) in rev-vdW-DF2, 0.50 (55%) in r²SCAN+rVV10, 0.35 (39%) in optB88-vdW and 0.16 (18%) in RPBE. On average rev-vdW-DF2 put the 7 from the gas 0.56 eV (77%) too low, the 5 splittings on the surface 0.29 eV (31%) too low and the 3 recombinations 0.28 eV (22%) too high. In rev-vdW-DF2, 29 differences between them of over 0.2 eV (0.87 on average) were 58% off, and 86% had the right sign. So rev-vdW-DF2 missed our pass mark (0.2 eV and 25%, with differences under 50% off and 85% right in sign). RPBE met it. Trends between faces are barely tested. No measured case had a halogen, a precursor or a large ligand, or was on Mo or a silicide.", "Against 9 binding energies of H, O and small molecules on Ru, Rh and Ir, derived from measurements, the mean absolute error was 0.33 eV (29% of the mean size) in rev-vdW-DF2, 0.49 (43%) in r²SCAN+rVV10, 0.33 (29%) in optB88-vdW and 0.29 (25%) in RPBE. In rev-vdW-DF2, all of them were too strong. RPBE's error is mostly that of NH₃ and two alkanes, which it binds too weakly or not at all. In rev-vdW-DF2, 7 differences between them of over 0.2 eV (0.61 on average) were 25% off, and 100% had the right sign. So rev-vdW-DF2 missed our pass mark (0.2 eV and 25%, with differences under 50% off and 85% right in sign). Trends between faces are barely tested. No measured case had a halogen, a precursor or a large ligand, or was on Mo or a compound."], "this_network": {"fragments": 78, "steps": {"with a saddle": 118, "with no saddle on their lowest proposed path": 7, "with an estimated top": 5, "dropped, since a fragment of theirs falls apart by itself": 1}, "layers": 18}, "how_steps_are_given": "Each functional's list is the reaction energy and the barrier (electronic, in eV), and log10 of the rate constant per second at 200, 300 and 400 °C. All are for the bare face, and count from reactants that lie apart, so crowding changes them. A rate is the constant times each reactant's coverage, and a landing's is for one site at its dose's pressure. The bonds and the prefactor are rev-vdW-DF2's, and the prefactor goes with the electronic barrier at 300 °C. The lists of fastest steps rank only scissions, chosen transfers and desorption, and not additions or most other reverse steps, which may be faster.", "cycle": {"simulation": "rev-vdW-DF2's at 400 °C", "outcome": "etching, with solid C favoured; a dose converts or removes nearly all of the main solid within reach, so the amounts may depend on that assumed depth; the precursor by itself deposits more if its residues can form Ti8C5", "route": "A closed route for one unit of film, which doesn't run at any useful rate. It's pieced together from the commonest steps in any of that simulation's cycles, with a preference for taking up a co-reactant and for ordinary by-products.", "net": {"reaction": "5 Ti(N(CH3)2)2Cl2(g) + 19 SiH2Cl2(g) → Ti5Si3(s) + 16 SiHCl3(g) + 10 CH3NCH2(g) + 16 H2(g)", "electronic energy, and free energy at 200, 300 and 400 °C with each gas at 1 bar, in eV": {"rev-vdW-DF2": [15.57, 3.53, 1.48, -0.6], "r²SCAN+rVV10": [17.17, 5.13, 3.09, 1.0], "optB88-vdW": [16.83, 4.79, 2.75, 0.66], "RPBE": [14.76, 2.72, 0.67, -1.41]}, "agreement": "The functionals agree on the sign at 300 °C, where they differ by up to 2.42 eV, or 121% of its mean size.", "by_other_methods": {"about": "Enthalpy at 298 K, partly from measurement. The gases and the solid's free atoms are in each method, in Gaussians, with rev-vdW-DF2's vibrations. The atoms condense by their elements' measured enthalpies of sublimation (CRC Handbook, 2000), and a compound forms from its elements in rev-vdW-DF2. It has no spin–orbit coupling, whose lowering of a heavy atom would put deposition further downhill. No rate or simulation uses it. Against the tabulated enthalpies of 12 reductions of gaseous halides and oxides by H₂, the mean absolute error was 0.46 eV (20% of the mean size) in ωB97M-V, 0.55 (23%) in ωB97M(2) and 0.35 (15%) in CCSD(T). So ωB97M-V missed our pass mark (0.5 eV and 15%). On the 26 reactions by which the slabs' methods were checked, the mean absolute error was 0.72 eV (21% of the mean size) in ωB97M-V, 0.85 (25%) in ωB97M(2) and 0.32 (9.4%) in CCSD(T). On the 3 that burn ligands, the mean absolute error was 1.68 eV (2.7% of the mean size) in ωB97M-V, 1.68 (2.7%) in ωB97M(2) and 0.32 (2.1%) in CCSD(T) (on the 1 that gave a value). No scored case had Rh or Ir.", "enthalpy_at_25_°C_eV": {"CCSD(T)": 12.64, "ωB97M-V": 9.65, "ωB97M(2)": 12.2}}}, "doses": [{"dose": "Ti(N(CH3)2)2Cl2", "sum": "5 Ti(N(CH3)2)2Cl2(g) + 8 Si* → Ti5Si3(s) + 10 CH3NCH2(g) + 5 SiCl2* + 10 H*", "steps": [{"step": "Ti(N(CH3)2)2Cl2(g) → Ti(N(CH3)2)2Cl2*", "times": "5", "rev-vdW-DF2": [-3.4, 0.0, 3.7, 3.7, 3.7], "r²SCAN+rVV10": [-3.68, 0.0, 3.7, 3.7, 3.7], "optB88-vdW": [-3.46, 0.0, 3.7, 3.7, 3.7], "RPBE": [-1.18, 0.0, 3.7, 3.7, 3.7]}, {"step": "Ti(N(CH3)2)2Cl2* → Ti(CH3NCH2)(N(CH3)2)Cl2* + H*", "times": "10", "rev-vdW-DF2": [-1.22, 0.47, 9.4, 10.0, 10.5], "r²SCAN+rVV10": [-1.22, 0.6, 8.1, 8.9, 9.6], "optB88-vdW": [-1.1, 0.59, 8.2, 9.0, 9.6], "RPBE": [-0.89, 0.71, 6.9, 8.0, 8.7], "bonds_at_the_saddle": "C–H 1.48 Å", "log10_prefactor": 14.2}, {"step": "Ti(CH3NCH2)(N(CH3)2)Cl2* → Ti(N(CH3)2)Cl2* + CH3NCH2*", "times": "10", "rev-vdW-DF2": [-1.07, 0.08, 12.0, 12.1, 12.2], "r²SCAN+rVV10": [-1.1, 0.09, 11.8, 11.9, 12.1], "optB88-vdW": [-0.98, 0.1, 11.8, 11.9, 12.0], "RPBE": [-0.96, 0.06, 12.1, 12.2, 12.3], "bonds_at_the_saddle": "Ti–N 2.65 Å", "log10_prefactor": 12.8}, {"step": "Ti(N(CH3)2)Cl2* → Ti(N(CH3)2)Cl* + Cl*", "times": "5", "rev-vdW-DF2": [-0.49, 0.41, 8.2, 8.9, 9.5], "r²SCAN+rVV10": [-0.48, 0.45, 7.8, 8.6, 9.2], "optB88-vdW": [-0.41, 0.44, 7.9, 8.7, 9.3], "RPBE": [-0.33, 0.53, 7.0, 7.9, 8.6], "bonds_at_the_saddle": "Ti–Cl 2.96 Å", "log10_prefactor": 12.6}, {"step": "Ti(N(CH3)2)Cl2* → TiCl2* + N(CH3)2*", "times": "5", "rev-vdW-DF2": [-0.04, 0.58, 6.6, 7.6, 8.4], "r²SCAN+rVV10": [-0.03, 0.66, 5.8, 7.0, 7.8], "optB88-vdW": [0.09, 0.6, 6.4, 7.5, 8.2], "RPBE": [0.21, 0.56, 6.9, 7.9, 8.6], "bonds_at_the_saddle": "Ti–N 3.43 Å", "log10_prefactor": 12.8}, {"step": "Ti(N(CH3)2)Cl* + N(CH3)2* → Ti(N(CH3)2)2Cl*", "times": "5", "rev-vdW-DF2": [0.11, 0.67, 6.3, 7.6, 8.5], "r²SCAN+rVV10": [0.12, 0.75, 5.5, 6.9, 7.9], "optB88-vdW": [-0.04, 0.55, 7.6, 8.7, 9.4], "RPBE": [-0.14, 0.35, 9.7, 10.4, 10.9], "bonds_at_the_saddle": "Ti–N 3.46 Å", "log10_prefactor": 13.5}, {"step": "CH3NCH2* → CH3NCH2(g)", "times": "10", "rev-vdW-DF2": [2.88, 2.88, -12.1, -6.9, -3.2], "r²SCAN+rVV10": [3.06, 3.06, -14.1, -8.5, -4.6], "optB88-vdW": [2.79, 2.79, -11.2, -6.1, -2.6], "RPBE": [1.59, 1.59, 1.5, 4.4, 6.4], "log10_prefactor": 18.4}, {"step": "TiCl2* → TiCl* + Cl*", "times": "5", "rev-vdW-DF2": [-0.51, 0.35, 9.0, 9.6, 10.1], "r²SCAN+rVV10": [-0.51, 0.39, 8.6, 9.3, 9.8], "optB88-vdW": [-0.47, 0.33, 9.1, 9.7, 10.2], "RPBE": [-0.37, 0.38, 8.7, 9.4, 9.8], "bonds_at_the_saddle": "Ti–Cl 2.83 Å", "log10_prefactor": 12.7}, {"step": "TiCl* → Ti* + Cl*", "times": "5", "rev-vdW-DF2": [-0.4, 0.46, 7.8, 8.6, 9.2], "r²SCAN+rVV10": [-0.39, 0.51, 7.3, 8.2, 8.9], "optB88-vdW": [-0.36, 0.46, 7.8, 8.6, 9.2], "RPBE": [-0.2, 0.54, 7.0, 8.0, 8.7], "bonds_at_the_saddle": "Ti–Cl 2.94 Å", "log10_prefactor": 12.7}, {"step": "Ti(N(CH3)2)2Cl* + Cl* → Ti(N(CH3)2)2Cl2*, with no saddle by assumption", "times": "5", "note": "Many starts of Ti(N(CH3)2)2Cl2* fell apart as they relaxed on the learned potential PET-MAD, so the simulation lets it split and rejoin with no saddle, beside any path that has one. DFT didn't test that.", "reaction_energy_eV": {"rev-vdW-DF2": 1.39, "r²SCAN+rVV10": 1.36, "optB88-vdW": 1.29, "RPBE": 1.27}}, {"step": "Ti* → Ti(s)", "times": "5", "reaction_energy_eV": {"rev-vdW-DF2": 0.0, "r²SCAN+rVV10": -0.03, "optB88-vdW": -0.03, "RPBE": 0.03}}, {"step": "5/4 Ti(s) + Si* → 1/4 Ti5Si4(s)", "times": "4", "reaction_energy_eV": {"rev-vdW-DF2": -1.54, "r²SCAN+rVV10": -1.71, "optB88-vdW": -1.47, "RPBE": -1.63}}, {"step": "Ti5Si4(s) → Ti5Si3(s) + Si*", "reaction_energy_eV": {"rev-vdW-DF2": 0.73, "r²SCAN+rVV10": 0.78, "optB88-vdW": 0.71, "RPBE": 0.79}}, {"step": "Cl* + Si* → SiCl*", "times": "5", "rev-vdW-DF2": [1.47, 1.53, -2.9, -0.1, 1.9], "r²SCAN+rVV10": [1.6, 1.68, -4.5, -1.4, 0.8], "optB88-vdW": [1.46, 1.49, -2.5, 0.3, 2.2], "RPBE": [1.27, 1.33, -0.8, 1.6, 3.4], "bonds_at_the_saddle": "Si–Cl 2.59 Å", "log10_prefactor": 13.3}, {"step": "SiCl* + Cl* → SiCl2*", "times": "5", "rev-vdW-DF2": [0.86, 1.5, -3.2, -0.4, 1.5], "r²SCAN+rVV10": [0.87, 1.5, -3.3, -0.5, 1.5], "optB88-vdW": [0.82, 1.42, -2.3, 0.3, 2.1], "RPBE": [0.66, 1.11, 0.9, 3.0, 4.5], "bonds_at_the_saddle": "Si–Cl 3.13 Å", "log10_prefactor": 12.7}]}, {"dose": "SiH2Cl2", "sum": "19 SiH2Cl2(g) + 5 SiCl2* + 10 H* → 16 SiHCl3(g) + 16 H2(g) + 8 Si*", "steps": [{"step": "SiH2Cl2(g) → SiH2Cl2*", "times": "19", "rev-vdW-DF2": [-2.7, 0.0, 4.9, 4.9, 4.8], "r²SCAN+rVV10": [-2.83, 0.0, 4.9, 4.9, 4.8], "optB88-vdW": [-2.6, 0.0, 4.9, 4.9, 4.8], "RPBE": [-1.68, 0.0, 4.9, 4.9, 4.8]}, {"step": "SiH2Cl2* → SiHCl2* + H*", "times": "16", "rev-vdW-DF2": [-1.22, 0.4, 9.1, 9.7, 10.2], "r²SCAN+rVV10": [-1.27, 0.44, 8.5, 9.3, 9.8], "optB88-vdW": [-1.19, 0.41, 8.9, 9.6, 10.1], "RPBE": [-1.01, 0.44, 8.5, 9.3, 9.8], "bonds_at_the_saddle": "Si–H 2.19 Å", "log10_prefactor": 13.2}, {"step": "SiH2Cl2* → SiH2Cl* + Cl*, with no saddle by assumption", "times": "3", "note": "Many starts of SiH2Cl2* fell apart as they relaxed on the learned potential PET-MAD, so the simulation lets it split and rejoin with no saddle, beside any path that has one. DFT didn't test that.", "reaction_energy_eV": {"rev-vdW-DF2": -1.69, "r²SCAN+rVV10": -1.73, "optB88-vdW": -1.67, "RPBE": -1.35}}, {"step": "SiCl2* → SiCl* + Cl*", "times": "5", "rev-vdW-DF2": [-0.86, 0.64, 6.3, 7.5, 8.3], "r²SCAN+rVV10": [-0.87, 0.63, 6.3, 7.5, 8.3], "optB88-vdW": [-0.82, 0.59, 6.7, 7.8, 8.6], "RPBE": [-0.66, 0.44, 8.3, 9.1, 9.7], "bonds_at_the_saddle": "Si–Cl 3.13 Å", "log10_prefactor": 13.1}, {"step": "SiH2Cl* → SiHCl* + H*", "times": "3", "rev-vdW-DF2": [-0.84, 0.37, 9.3, 9.9, 10.4], "r²SCAN+rVV10": [-0.84, 0.53, 7.6, 8.6, 9.2], "optB88-vdW": [-0.83, 0.37, 9.3, 10.0, 10.4], "RPBE": [-0.76, 0.51, 7.8, 8.7, 9.4], "bonds_at_the_saddle": "Si–H 2.04 Å", "log10_prefactor": 13.2}, {"step": "SiHCl* → SiH* + Cl*", "times": "3", "note": "Its lowest proposed path only rose, with no saddle, so the barrier is a lower bound for that path.", "rev-vdW-DF2": [-1.1, 0.15, 11.4, 11.7, 11.9], "r²SCAN+rVV10": [-1.14, 0.19, 11.0, 11.3, 11.6], "optB88-vdW": [-1.07, 0.12, 11.7, 11.9, 12.1], "RPBE": [-0.89, 0.15, 11.4, 11.7, 11.9], "log10_prefactor": 13.0}, {"step": "SiCl* → Cl* + Si*", "times": "5", "rev-vdW-DF2": [-1.47, 0.06, 11.9, 12.0, 12.0], "r²SCAN+rVV10": [-1.6, 0.08, 11.6, 11.8, 11.9], "optB88-vdW": [-1.46, 0.03, 12.1, 12.2, 12.2], "RPBE": [-1.27, 0.06, 11.9, 12.0, 12.0], "bonds_at_the_saddle": "Si–Cl 2.59 Å", "log10_prefactor": 12.5}, {"step": "SiHCl2* + Cl* → SiHCl3*", "times": "16", "rev-vdW-DF2": [1.95, 2.0, -8.0, -4.2, -1.5], "r²SCAN+rVV10": [2.05, 2.16, -9.7, -5.6, -2.7], "optB88-vdW": [1.89, 1.91, -7.0, -3.4, -0.9], "RPBE": [1.64, 1.82, -6.0, -2.6, -0.2], "bonds_at_the_saddle": "Cl–Si 2.46 Å", "log10_prefactor": 13.4}, {"step": "SiHCl3* → SiHCl3(g)", "times": "16", "rev-vdW-DF2": [2.62, 2.62, -10.5, -5.7, -2.4], "r²SCAN+rVV10": [2.68, 2.68, -11.1, -6.3, -2.9], "optB88-vdW": [2.58, 2.58, -10.0, -5.3, -2.1], "RPBE": [1.41, 1.41, 2.5, 4.9, 6.6], "log10_prefactor": 17.3}, {"step": "SiH* → Si* + H*", "times": "3", "rev-vdW-DF2": [-0.9, 0.25, 10.6, 11.0, 11.3], "r²SCAN+rVV10": [-0.99, 0.23, 10.7, 11.1, 11.4], "optB88-vdW": [-0.88, 0.27, 10.3, 10.7, 11.1], "RPBE": [-0.83, 0.26, 10.5, 10.9, 11.2], "bonds_at_the_saddle": "Si–H 2.11 Å", "log10_prefactor": 13.2}, {"step": "2 H* → H2*", "times": "16", "rev-vdW-DF2": [2.3, 2.41, -12.1, -7.6, -4.4], "r²SCAN+rVV10": [2.49, 2.59, -14.1, -9.2, -5.8], "optB88-vdW": [2.28, 2.4, -12.1, -7.5, -4.4], "RPBE": [2.16, 2.29, -10.9, -6.5, -3.5], "bonds_at_the_saddle": "H–H 0.84 Å", "log10_prefactor": 13.6}, {"step": "H2* → H2(g)", "times": "16", "rev-vdW-DF2": [0.38, 0.38, 10.9, 11.4, 11.8], "r²SCAN+rVV10": [0.42, 0.42, 10.5, 11.1, 11.5], "optB88-vdW": [0.36, 0.36, 11.2, 11.7, 12.0], "RPBE": [0.17, 0.17, 13.0, 13.1, 13.1], "log10_prefactor": 14.8}]}]}, "competing_reactions": {"fastest_steps_of_each_reactant_and_ligand": {"Ti(N(CH3)2)2Cl2*": [{"step": "Ti(N(CH3)2)2Cl2* → Ti(N(CH3)2)2Cl* + Cl*, with no saddle by assumption", "note": "Many starts of Ti(N(CH3)2)2Cl2* fell apart as they relaxed on the learned potential PET-MAD, so the simulation lets it split and rejoin with no saddle, beside any path that has one. DFT didn't test that.", "reaction_energy_eV": {"rev-vdW-DF2": -1.39, "r²SCAN+rVV10": -1.36, "optB88-vdW": -1.29, "RPBE": -1.27}}, {"step": "Ti(N(CH3)2)2Cl2* → Ti(CH3NCH2)(N(CH3)2)Cl2* + H*", "values": "as above"}, {"step": "Ti(N(CH3)2)2Cl2* → Ti(N(CH3)2)2Cl* + Cl*", "rev-vdW-DF2": [-1.39, 0.47, 8.1, 8.9, 9.4], "r²SCAN+rVV10": [-1.36, 0.58, 6.9, 7.8, 8.6], "optB88-vdW": [-1.29, 0.54, 7.3, 8.2, 8.9], "RPBE": [-1.27, 0.59, 6.8, 7.8, 8.5], "bonds_at_the_saddle": "Ti–Cl 3.01 Å", "log10_prefactor": 13.0}, {"step": "Ti(N(CH3)2)2Cl2* → Ti(N(CH3)2)2Cl2(g)", "rev-vdW-DF2": [3.4, 3.4, -14.3, -8.2, -3.9], "r²SCAN+rVV10": [3.68, 3.68, -17.3, -10.6, -6.0], "optB88-vdW": [3.46, 3.46, -14.9, -8.7, -4.4], "RPBE": [1.18, 1.18, 9.3, 11.3, 12.7], "log10_prefactor": 21.7}], "SiH2Cl2*": [{"step": "SiH2Cl2* → SiH2Cl* + Cl*", "rev-vdW-DF2": [-1.69, 0.06, 12.3, 12.4, 12.5], "r²SCAN+rVV10": [-1.73, 0.09, 12.0, 12.1, 12.2], "optB88-vdW": [-1.67, 0.05, 12.4, 12.5, 12.6], "RPBE": [-1.35, 0.06, 12.3, 12.4, 12.4], "bonds_at_the_saddle": "Cl–Si 2.74 Å", "log10_prefactor": 12.9}, {"step": "SiH2Cl2* → SiHCl2* + H*", "values": "as above"}, {"step": "SiH2Cl2* → SiH2Cl2(g)", "rev-vdW-DF2": [2.7, 2.7, -10.9, -6.0, -2.6], "r²SCAN+rVV10": [2.83, 2.83, -12.4, -7.3, -3.7], "optB88-vdW": [2.6, 2.6, -9.9, -5.2, -1.9], "RPBE": [1.68, 1.68, -0.1, 2.9, 5.0], "log10_prefactor": 17.7}], "N(CH3)2*": [{"step": "N(CH3)2* → CH3NCH2* + H*", "rev-vdW-DF2": [-1.29, 0.78, 5.8, 7.1, 7.9], "r²SCAN+rVV10": [-1.33, 0.81, 5.5, 6.8, 7.7], "optB88-vdW": [-1.24, 0.8, 5.6, 6.8, 7.7], "RPBE": [-1.05, 0.86, 4.9, 6.3, 7.3], "bonds_at_the_saddle": "C–H 1.84 Å", "log10_prefactor": 13.9}]}, "the_precursor_alone": {"about": "One dose and purge of the precursor on the clean face at 400 °C, in rev-vdW-DF2's simulation.", "gases_given_off_less_taken_up_per_nm2": {"CH3NCH2(g)": 12, "H2(g)": 6.6, "Ti(N(CH3)2)2Cl2(g)": -6.4, "TiCl4(g)": 1.6, "HCN(g)": 0.59, "TiCl3(g)": 0.082}, "left_on_each_nm2": {"Ti*": 2.6, "H*": 2.2, "TiCl3*": 2.0, "C*": 0.6, "TiCl2*": 0.091, "CH3NCH*": 0.081}, "doubt": "For its gases to leave at 400 °C, the model's crowding has to weaken their binding: HCN's by at least 1.7 eV. On a real face they may stay, or react in another way.", "one_of_its_routes": "Ti(N(CH3)2)2Cl2(g) → 2/3 TiCl3* + 1/3 Ti* + 2 CH3NCH2(g) + H2(g)", "steps": [{"step": "Ti(N(CH3)2)2Cl2(g) → Ti(N(CH3)2)2Cl2*", "values": "as above"}, {"step": "Ti(N(CH3)2)2Cl2* → Ti(CH3NCH2)(N(CH3)2)Cl2* + H*", "values": "as above"}, {"step": "Ti(CH3NCH2)(N(CH3)2)Cl2* → Ti(N(CH3)2)Cl2* + CH3NCH2*", "values": "as above"}, {"step": "Ti(N(CH3)2)Cl2* → Ti(N(CH3)2)Cl* + Cl*", "times": "1/3", "values": "as above"}, {"step": "Ti(N(CH3)2)Cl2* → TiCl2* + N(CH3)2*", "times": "2/3", "values": "as above"}, {"step": "Ti(N(CH3)2)Cl* → Ti(N(CH3)2)* + Cl*", "times": "1/3", "rev-vdW-DF2": [-0.39, 0.41, 8.3, 9.0, 9.5], "r²SCAN+rVV10": [-0.36, 0.45, 7.8, 8.7, 9.3], "optB88-vdW": [-0.31, 0.41, 8.3, 9.1, 9.6], "RPBE": [-0.14, 0.46, 7.7, 8.5, 9.1], "bonds_at_the_saddle": "Ti–Cl 2.90 Å", "log10_prefactor": 12.6}, {"step": "TiCl2* + Cl* → TiCl3*", "times": "2/3", "rev-vdW-DF2": [0.57, 0.94, 3.1, 4.8, 6.0], "r²SCAN+rVV10": [0.56, 0.98, 2.7, 4.5, 5.8], "optB88-vdW": [0.53, 0.9, 3.5, 5.2, 6.4], "RPBE": [0.45, 0.88, 3.7, 5.4, 6.5], "bonds_at_the_saddle": "Ti–Cl 2.91 Å", "log10_prefactor": 13.1}, {"step": "Ti(N(CH3)2)* → Ti(CH3NCH2)* + H*", "rev-vdW-DF2": [-1.59, 0.01, 13.0, 13.1, 13.1], "r²SCAN+rVV10": [-1.66, 0.02, 13.0, 13.1, 13.1], "optB88-vdW": [-1.55, 0.04, 13.0, 13.1, 13.1], "RPBE": [-1.38, 0.1, 12.7, 12.7, 12.8], "bonds_at_the_saddle": "C–H 1.39 Å", "log10_prefactor": 13.2}, {"step": "Ti(CH3NCH2)* → Ti* + CH3NCH2*", "rev-vdW-DF2": [0.24, 0.64, 6.2, 7.4, 8.2], "r²SCAN+rVV10": [0.26, 0.71, 5.5, 6.7, 7.7], "optB88-vdW": [0.29, 0.66, 5.9, 7.1, 8.0], "RPBE": [0.44, 0.72, 5.3, 6.6, 7.6], "bonds_at_the_saddle": "Ti–N 3.95 Å", "log10_prefactor": 13.0}, {"step": "Ti* + N(CH3)2* → Ti(N(CH3)2)*", "times": "2/3", "rev-vdW-DF2": [0.06, 0.7, 5.7, 7.1, 8.0], "r²SCAN+rVV10": [0.08, 0.79, 4.8, 6.3, 7.4], "optB88-vdW": [0.02, 0.62, 6.6, 7.8, 8.6], "RPBE": [-0.11, 0.44, 8.5, 9.4, 10.0], "bonds_at_the_saddle": "Ti–N 3.44 Å", "log10_prefactor": 13.3}, {"step": "CH3NCH2* → CH3NCH2(g)", "times": "2", "values": "as above"}, {"step": "2 H* → H2*", "values": "as above"}, {"step": "H2* → H2(g)", "values": "as above"}]}, "by_thermodynamics": {"about": "Each reactant's most favourable overall reaction by itself or with the film, whatever its rate, among the calculated solids and this network's gases, by rev-vdW-DF2's free energy at 300 °C.", "Ti(N(CH3)2)2Cl2": {"reaction": "48/5 Ti5Si3(s) + Ti(N(CH3)2)2Cl2(g) → 36/5 Ti5Si4(s) + TiCl2(s) + 6 TiH2(s) + 4 TiC(s) + 2 TiN(s)", "electronic energy, and free energy at 200, 300 and 400 °C with each gas at 1 bar, in eV": {"rev-vdW-DF2": [-14.68, -13.36, -12.89, -12.42], "r²SCAN+rVV10": [-15.17, -13.86, -13.39, -12.91], "optB88-vdW": [-15.42, -14.11, -13.64, -13.16], "RPBE": [-8.18, -6.87, -6.4, -5.92]}, "agreement": "The functionals agree on the sign at 300 °C, where they differ by up to 7.24 eV, or 63% of its mean size."}, "SiH2Cl2": {"reaction": "13/5 Ti5Si3(s) + SiH2Cl2(g) → 11/5 Ti5Si4(s) + TiCl2(s) + TiH2(s)", "electronic energy, and free energy at 200, 300 and 400 °C with each gas at 1 bar, in eV": {"rev-vdW-DF2": [-3.36, -2.16, -1.93, -1.69], "r²SCAN+rVV10": [-3.45, -2.25, -2.01, -1.78], "optB88-vdW": [-3.49, -2.29, -2.06, -1.82], "RPBE": [-1.67, -0.47, -0.24, 0.0]}, "agreement": "The functionals agree on the sign at 300 °C, where they differ by up to 1.82 eV, or 117% of its mean size."}}, "decomposition_in_the_gas": {"method": "Single points in Gaussian bases in our DFT code, on PBE0-D3(BJ) structures, for the single steps that a search with the learned potential OrbMol-v2 found likeliest. Saddles have transition-state theory's rates, and bonds that break without one a ceiling, from rejoining at every collision. The rates are for 10 Pa of the vapour in 100 Pa of N2, and are forward ones alone, so less is lost where the products rejoin. Surfaces, chains and routes of several steps aren't counted, and can be far faster. Against 5 measured rates of silanes' and aluminium alkyls' eliminations at high pressure, the rates were off by a mean factor of 18.1 in ωB97M-V, 19.8 in PBE0-D3(BJ) and 86.0 in r²SCAN-D4. As free-energy barriers, in ωB97M-V, 8 differences between them of over 0.2 eV (0.68 on average) were 29% off, and 100% had the right sign. So ωB97M-V missed our pass mark (tenfold, with differences under 50% off and 85% right in sign). No transition metal's rate was checked, nor the slowing at low pressure. These rates aren't in the simulation.", "Ti(N(CH3)2)2Cl2": {"fastest_at_400_°C": "Ti(N(CH3)2)2Cl2 → Ti(CH3NCH2)Cl2 + HN(CH3)2", "log10 of the calculated channels' forward rate per second at 200, 300 and 400 °C": {"ωB97M-V": [-5.5, -2.4, -0.1], "PBE0-D3(BJ)": [-4.7, -1.2, 0.9], "r²SCAN-D4": [-6.1, -1.7, 0.5], "ωB97M(2)": [-5.4, -2.3, -0.1], "CCSD(T)": [-5.7, -2.2, 0.0]}}, "SiH2Cl2": {"fastest_at_400_°C": "SiH2Cl2 → SiHCl + HCl", "log10 of the calculated channels' forward rate per second at 200, 300 and 400 °C": {"ωB97M-V": [-18.9, -13.3, -9.4], "PBE0-D3(BJ)": [-17.4, -12.1, -8.4], "r²SCAN-D4": [-18.2, -12.7, -8.9], "ωB97M(2)": [-19.7, -14.0, -10.0], "CCSD(T)": [-19.3, -13.6, -9.7]}}}}, "simulated_growth": {"about": "Simulated every 25 °C. Growth is the metal's atoms a nm² in the last cycle, and counts from 0.15. It's unlimited, as in chemical vapour deposition, if it's over 30 or if a dose of the precursor by itself still deposits over a quarter as much after 200 to 1,900 s of it, on the shared steps, which lack any traps or routes that this cycle's add. That deposit may then still be changing, by tenfold or more. What one reactant deposits otherwise is named at about that share, and etching is a net loss of the metal. Such rates assume an endless supply of gas. Self-limited growth needn't be saturated, since the cycle may clear the residues that stop a reactant by itself. A window is where growth is self-limited, the metal's share of the deposit is within 9 at.% of the film's, the precursor doesn't go on depositing with its residues, and no foreign solid is named. One is named only if it's favoured at the end of every dose (in unlimited growth, of the precursor's), among the elements and the incomplete set of compounds, nearly all binary, that were calculated. The face also has to hold over one atom a nm² of each of its foreign elements, even if only in whole ligands, so a solid may be favoured within a window too. Of several, the one that gains most for each of its atoms is named, though another may be more stable. Where the cycles swing, and no solid passes that test in all of them, one that passes it in over half of them is named. All four functionals put every checked deposition from a halide, a carbonyl or RuO4 too far uphill, by about half of its enthalpy's mean size, so a lack of growth, or etching, may be false even where they agree.", "doubt": "Any metal from the precursor by itself grows at this compound face's rates, though it would soon cover the face, so such growth may be false. The precursor's carbon has no sink in the model's main runs, so any that stays shuts the face, and limits the growth by assumption. A lack of deposition by the precursor alone, or a window's upper end, is therefore no sign that it's stable. In the other limit, if its carbon can also become graphite with no barrier, which may be too easy, the precursor alone first goes on depositing at 300 °C in rev-vdW-DF2. Only bare C atoms and chains become graphite, so any other fragments can jam the face, and delay that by over 100 K. In rev-vdW-DF2 at 250 to 400 °C a dose converts or removes nearly all of the main solid in the one layer within reach, so with a deeper reach it might go on.", "rev-vdW-DF2": {"°C": [100, 150, 200, 250, 300, 350, 400], "Ti in a cycle": [0, -0.013, -0.4, -6.7, -9.4, -9.4, -9.4], "Si in a cycle": [0, -0.0077, -0.24, -4.0, -5.6, -5.6, -5.6], "Ti from the precursor alone, with no sink for its carbon": [0, 0, 0, 0.063, 0.15, 0], "the same if its residues can form solids": [0, 0, 0, 0.063, 0.56], "Ti from the precursor alone, if its residues can form solids, and its carbon graphite, with no barrier": [0, 0, 0, 0.063, 0.56], "C left in broken ligands by its first dose": [5.0, 5.0, 4.9, 2.6, 1.5, 0.84, 0.78], "at_175_°C_where_the_cycles_give_no_growth": {"left_on_each_nm2": {"SiH2Cl*": 5.1, "CH3NCH*": 3.5, "SiH3Cl*": 0.77}}}, "r²SCAN+rVV10": {"°C": [100, 150, 200, 250, 300, 350, 400], "Ti in a cycle": [0, 0, 0], "Si in a cycle": [0, 0, 0], "Ti from the precursor alone, with no sink for its carbon": [0, 0, 0, 0, 0.059, 0], "the same if its residues can form solids": [0, 0, 0, 0, 0.059], "Ti from the precursor alone, if its residues can form solids, and its carbon graphite, with no barrier": [0, 0, 0, 0, 0.059], "still_changing_in_the_last_cycle": "350 to 375, 450 and 500 °C", "C left in broken ligands by its first dose": [3.9, 4.5, 1.6]}, "optB88-vdW": {"°C": [100, 150, 200, 250, 300, 350, 400], "Ti in a cycle": [0, -0.0099, -0.43, -9.2, -9.4, -9.4, -9.4], "Si in a cycle": [0, -0.0058, -0.26, -5.5, -5.6, -5.6, -5.6], "Ti from the precursor alone, with no sink for its carbon": [0, 0, 0, 0.038, 0.12, 0, 0], "the same if its residues can form solids": [0, 0, 0, 0.038, 0.12, 0.37, 1.7], "Ti from the precursor alone, if its residues can form solids, and its carbon graphite, with no barrier": [0, 0, 0, 0.038, 0.12, 0.37, 1.7], "C left in broken ligands by its first dose": [4.9, 5.2, 2.8, 1.2], "at_175_°C_where_the_cycles_give_no_growth": {"left_on_each_nm2": {"H*": 5.0, "CH3NCH*": 3.8, "SiH2Cl*": 3.0, "SiHCl2*": 1.2}}}, "RPBE": {"°C": [100, 150, 200, 250, 300, 350, 400], "Ti in a cycle": [-0.21, -3.1, -9.4, -9.4, -9.4, -9.4, -9.4], "Si in a cycle": [-0.13, -5.6, -5.6, -5.6, -5.6, -5.6], "Ti from the precursor alone, with no sink for its carbon": [0, 0, 0, 0, 0, 0.024, 0.022], "the same if its residues can form solids": [0, 0, 0, 0.018, 0.02, 0.084, 0.22], "Ti from the precursor alone, if its residues can form solids, and its carbon graphite, with no barrier": [0, 0, 0, 0.018, 0.02, 0.084, 0.22], "still_changing_in_the_last_cycle": "100 °C", "C left in broken ligands by its first dose": [1.6, 1.5, 1.0, 0.98], "at_75_°C_where_the_cycles_give_no_growth": {"left_on_each_nm2": {"Cl*": 5.0, "H*": 3.4, "SiCl3*": 2.5, "SiCl2*": 0.64}}}, "rev-vdW-DF2, if every adsorbate crowds every other": {"50 to 125 °C": "no growth of Ti5Si3, with solid TiCl3 favoured", "150 °C": "no growth of Ti5Si3, with solid TiC favoured", "175 to 225 °C": "no growth of Ti5Si3", "250 to 275 °C": "etching", "300 to 425 °C": "etching; a dose converts or removes nearly all of the main solid within reach, so the amounts may depend on that assumed depth", "450 to 600 °C": "etching; a dose converts or removes nearly all of the main solid within reach, so the amounts may depend on that assumed depth; the precursor by itself deposits more if its residues can form Ti8C5", "625 to 650 °C": "etching; a dose converts or removes nearly all of the main solid within reach, so the amounts may depend on that assumed depth; the precursor by itself deposits more if its residues can form Ti2C"}, "rev-vdW-DF2, if a metal atom can join or leave the film with one halogen, as at a kink": {"50 to 125 °C": "no growth of Ti5Si3, with solid TiCl3 favoured", "150 °C": "no growth of Ti5Si3", "175 °C": "etching", "200 °C": "etching, with solid TiC favoured", "225 to 325 °C": "etching; a dose converts or removes nearly all of the main solid within reach, so the amounts may depend on that assumed depth", "350 °C": "etching, with solid C favoured; a dose converts or removes nearly all of the main solid within reach, so the amounts may depend on that assumed depth; the precursor by itself deposits more if its residues can form Ti8C5", "375 °C": "etching; a dose converts or removes nearly all of the main solid within reach, so the amounts may depend on that assumed depth; the precursor by itself deposits more if its residues can form Ti8C5", "400 to 475 °C": "etching, with solid C favoured; a dose converts or removes nearly all of the main solid within reach, so the amounts may depend on that assumed depth; the precursor by itself deposits more if its residues can form Ti8C5", "500 °C": "etching, with solid C favoured; a dose converts or removes nearly all of the main solid within reach, so the amounts may depend on that assumed depth; the precursor by itself deposits more if its residues can form TiC", "525 to 550 °C": "etching, with solid C favoured; a dose converts or removes nearly all of the main solid within reach, so the amounts may depend on that assumed depth", "575 °C": "etching, with solid SiC favoured; a dose converts or removes nearly all of the main solid within reach, so the amounts may depend on that assumed depth", "600 to 650 °C": "etching; a dose converts or removes nearly all of the main solid within reach, so the amounts may depend on that assumed depth"}}, "one_simulated_cycle": {"about": "Cycle 100 of rev-vdW-DF2's simulation at 400 °C, on each nm². Only the largest amounts are given.", "doses": [{"dose": "Ti(N(CH3)2)2Cl2", "gases_given_off_less_taken_up": {"TiCl4(g)": 0.5, "H2(g)": 0.0063}, "left_after_its_purge": {"SiCl2*": 2.5, "C*": 2.2, "H*": 2.1, "SiCl3*": 0.086}, "change_in_solids": {"Ti5Si3(s)": -1.9, "Ti5Si4(s)": 1.7, "TiSi(s)": 0.39}}, {"dose": "SiH2Cl2", "gases_given_off_less_taken_up": {"SiH2Cl2(g)": -95000, "SiH3Cl(g)": 46000, "SiHCl3(g)": 46000, "SiCl2(g)": 3000, "H2(g)": 3000, "SiH4(g)": 24, "TiCl4(g)": 8.9}, "left_after_its_purge": {"SiCl2*": 3.3, "C*": 2.2, "H*": 2.1, "Si*": 0.65, "SiCl3*": 0.21}, "change_in_solids": {"Ti5Si4(s)": -1.7, "TiSi(s)": -0.39}}]}, "simulated_window_up_to_400_°C": {"rev-vdW-DF2": "none", "r²SCAN+rVV10": "none", "optB88-vdW": "none", "RPBE": "none", "agreement": "No functional has one.", "rev-vdW-DF2, if every adsorbate crowds every other": "none", "rev-vdW-DF2, if a metal atom can join or leave the film with one halogen, as at a kink": "none"}}